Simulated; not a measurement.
{"formula": "Ir2GaAl", "space_group": "Fm-3m", "property": "plasma frequency and Fermi velocity", "method": {"name": "r²SCAN", "program": "The DFT code and BoltzTraP2 26.3.1", "known_error": "In our tests on 28 metals, its plasma frequencies missed the measured ones by 13% in the median and were mostly too high, most of all in the magnets Fe and FeSn, at 1.7 and 2.6 times the measured."}, "notes": ["BoltzTraP2 interpolated the bands from 145 irreducible k-points. The sums over the Fermi surface are at 300 K, without spin–orbit coupling. The plasma frequency is Drude's, unscreened. All electrons are taken to have one mean free path λ, which isn't calculated. Correlations that make electrons heavier are left out."], "values": {"plasma_frequency_eV": 4.59, "rms_fermi_velocity_1e5_m_per_s": 6.97, "resistivity_times_mean_free_path_1e-16_ohm_m2": 20.7}, "structure": {"cell": {"a": 6.017}, "sites": [["Ir", "8c", 0.25, 0.25, 0.25], ["Ga", "4a", 0, 0, 0], ["Al", "4b", 0.5, 0.5, 0.5]], "relaxed_in": "r²SCAN", "starting_structure": "a calculated one from the Materials Project"}, "ground_state": {"method": "r²SCAN", "program": "dft", "energy_above_hull_meV_per_atom": 16, "magnetic_order": "none"}, "notes_on_the_results": {"notes": ["On their own k-mesh, these sums have 0.23 states per eV and atom at the Fermi level."]}, "run_times": {"this_property": ["r²SCAN single point with band energies, 3 runs (4 atoms, 9×9×9 k-mesh): from 5 s (bands at 56 k-points) to 7 s (bands at 320 k-points) on 4 vCPUs (AMD EPYC), summing to 19 s.", "BoltzTraP2, band interpolation and Boltzmann transport, 2 runs (4 atoms, 5 bands): 7 s (56 irreducible k-points) and 8 s (145 irreducible k-points) on 4 vCPUs (AMD EPYC).", "Together these used 2.3 vCPU-minutes."]}}